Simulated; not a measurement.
{"material": "amorphous Sn₆₅In₂₀W₁₅ oxide", "nominal_atomic_percent": {"In": 6.56, "O": 67.21, "Sn": 21.31, "W": 4.92}, "how_its_cells_were_made": "The learned potential PET-MAD-S 1.6 cooled 6 melts of about 99 atoms (starting temperature 3400 to 3800 K) at 74 to 84 K/ps, with its pressure corrected to DFT's, to 45% of their starting temperature, and then to 300 K in a few ps. VASP, in r²SCAN+rVV10 without spin, then relaxed each glass's atoms and volume at 0 K. Springs kept the hot anions from pairing. So fast a quench leaves more disorder than a real glass has, and the composition may really crystallise or unmix.", "cell": "Number 4 of 6. One cell's values scatter about the glass's.", "atoms_in_the_cell": {"In": 6, "O": 68, "Sn": 22, "W": 5}, "structure": {"method": "A learned potential's quench, last relaxed in r²SCAN+rVV10 by our DFT code.", "cubic_cell_side_angstrom": 11.1, "positions_angstrom": {"In": [[8.57, 4.81, 0.51], [8.11, 9.19, 2.96], [8.1, 10.82, 5.81], [5.82, 3.35, 0.67], [2.93, 0.36, 4.99], [4.78, 3.58, 5.48]], "O": [[7.11, 6.36, 6.84], [9.85, 5.16, 2.23], [2.85, 10.44, 6.9], [3.77, 1.16, 3.23], [9.09, 7.79, 1.51], [5.87, 10.7, 10.57], [4.38, 0.63, 8.68], [2.84, 9.03, 3.25], [1.02, 2.46, 3.67], [9.46, 2.28, 8.36], [4.57, 7.76, 5.85], [7.52, 3.57, 7.35], [5.45, 7.32, 3.19], [7.36, 3.78, 2.49], [7.25, 0.51, 7.66], [0.53, 9.19, 1.47], [0.66, 0.6, 7.85], [4.05, 4.71, 10.22], [7.42, 8.97, 4.99], [3.72, 10.48, 0.78], [10.04, 10.07, 3.59], [0.12, 7.14, 3.2], [8.66, 10.42, 1.27], [6.02, 9.07, 7.88], [1.25, 0.82, 1.66], [2.37, 9.02, 10.09], [8.43, 0.57, 9.96], [6.62, 5.42, 0.77], [6.4, 1.45, 1.64], [5.79, 5.22, 4.71], [2.0, 3.92, 1.03], [5.72, 2.21, 9.98], [4.32, 7.32, 0.69], [3.29, 6.62, 8.51], [4.63, 4.2, 7.49], [4.54, 4.45, 2.06], [2.46, 0.66, 10.13], [8.12, 8.8, 9.94], [9.89, 4.93, 7.43], [1.14, 10.9, 4.3], [10.51, 5.02, 10.94], [3.97, 2.08, 0.65], [9.4, 1.9, 2.4], [9.31, 7.47, 8.16], [9.66, 9.85, 6.92], [7.92, 5.43, 9.54], [7.62, 0.33, 3.81], [5.96, 9.84, 2.44], [4.95, 10.76, 5.14], [1.43, 5.32, 9.27], [9.13, 1.56, 5.37], [10.98, 2.13, 10.71], [2.98, 2.1, 6.22], [0.72, 7.93, 7.94], [0.47, 5.02, 4.68], [0.33, 2.79, 6.23], [6.08, 2.24, 4.56], [9.7, 7.04, 5.72], [8.95, 4.1, 4.83], [7.99, 2.92, 10.91], [7.85, 6.6, 3.73], [2.3, 3.09, 8.93], [1.74, 6.56, 0.62], [10.91, 10.41, 10.38], [2.28, 4.71, 6.69], [3.05, 3.73, 4.16], [10.79, 7.58, 10.55], [0.7, 8.6, 5.46]], "Sn": [[4.56, 9.49, 6.69], [8.21, 1.17, 0.86], [0.83, 9.02, 3.48], [6.33, 7.21, 5.15], [9.74, 5.85, 4.08], [7.09, 10.15, 9.08], [1.54, 7.34, 9.68], [3.44, 5.57, 0.85], [4.38, 8.69, 2.08], [6.28, 5.51, 2.76], [7.44, 2.27, 8.86], [0.85, 3.77, 10.41], [8.0, 2.51, 3.89], [2.52, 1.16, 8.02], [10.93, 0.83, 3.21], [1.67, 10.35, 0.29], [2.54, 2.39, 2.24], [5.67, 0.51, 3.39], [10.49, 0.88, 9.27], [9.6, 9.09, 0.06], [9.46, 3.16, 6.57], [10.9, 6.61, 1.26]], "W": [[3.3, 4.83, 8.51], [10.58, 8.3, 6.72], [1.55, 3.79, 5.33], [8.46, 5.93, 7.95], [4.4, 0.68, 10.55]]}}, "density": {"method": "The volume that VASP's r²SCAN+rVV10 gave after the learned potential's quench.", "known_error": "It was 4% from the measured density (root mean square) in 45 oxide glasses and dense films.", "g_per_cm3": 6.44}, "thermal_conductivity": {"method": "Calculated by the harmonic theory of Allen and Feldman, in r²SCAN+rVV10 without spin, by our plane-wave PAW DFT code. That relaxed the cell's atoms again at its volume, to 0.003 eV/Å, and found its force constants by perturbation theory, at 500 eV and Γ. They were interpolated to 4×4×4 wavevectors, with the long-ranged forces of the Born charges. A mode's diffusivity sums its couplings to the others by the heat flux, and we gave that sum's delta function a Gaussian's standard deviation of 1.1 meV, which is four spacings of the lower half of the modes. The modes have Bose–Einstein statistics, and the structure is frozen at every temperature. Anharmonicity, the long free paths of sound waves, any electrons' heat and a film's interfaces are left out.", "known_error": "It usually reads low, and it failed its check on films. For about 55 bulk oxide glasses at room temperature, it gave a median 0.8 of the measured value, and 0.65 to 1.1 for eight in ten. About a quarter of those were measured as diffusivities, which we multiplied by our own heat capacities. For 19 oxide and nitride films the median was 0.8 too, but that range was 0.5 to 1.6, and it predicted the changes between one laboratory's films no better than assuming none. In–Zn and In–Ga–Zn oxides read 0.45 to 0.75, and no oxide of Hf or Zr could be checked. Other temperatures are nearly unchecked, and the cold values can be much lower still, as Si₃N₄'s was at 100 K.", "at_300_k_w_per_m_k": 0.667, "along_x_y_and_z_at_300_k_w_per_m_k": [0.65, 0.643, 0.708], "by_temperature_w_per_m_k": {"100 K": 0.381, "150 K": 0.495, "200 K": 0.573, "250 K": 0.628, "300 K": 0.667, "400 K": 0.716, "500 K": 0.743, "600 K": 0.76}}, "dielectric_response": {"method": "Perturbation theory in r²SCAN+rVV10 by our DFT code, on a shifted 2×2×2 mesh, with the ions' part from the harmonic modes at Γ. One soft mode can dominate that part in a cell.", "known_error": "These weren't themselves checked against measurements. In 356 oxide cells both constants were a median 2% above those of a method in VASP, whose static constant erred by about 25% against measured oxides. That one was 1.6 to 1.8 times too high for five of nine films with much La or Zr, and only 0.4 to 0.6 of the four highest measured constants, those of Nb₂O₅, SrTa₂O₆, LaLuO₃ and a bismuth borate.", "electronic_dielectric_constant": 4.15, "static_dielectric_constant": 14.6, "mean_born_charges_e": {"In": 3.46, "O": -2.05, "Sn": 4.12, "W": 5.61}}, "run_times": ["r²SCAN+rVV10 relaxation, perturbation theory with a field and Allen–Feldman sums in our DFT code (101 atoms): 647 s on 16 vCPUs (AMD EPYC)."]}